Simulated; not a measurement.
{"material": "amorphous Si₆₄Na₂₇P₉ oxide", "family": "silicate glasses and oxynitrides", "design": {"base": "Si", "second": "Na", "second_percent": 27, "third": "P", "third_percent": 9, "fourth": null, "fourth_percent": 0, "nitrogen": 0}, "nominal_atomic_percent": {"Na": 10.23, "O": 62.12, "P": 3.41, "Si": 24.24}, "method": "The learned potential PET-MAD-S 1.6 cooled 6 melts of about 100 atoms (starting temperature 4000 to 4500 K) at 87 to 99 K/ps, with its pressure corrected to DFT's, to 45% of their starting temperature, and then to 300 K in a few ps. r²SCAN+rVV10 then relaxed each glass's atoms and volume at 0 K. Springs kept the hot anions from pairing. So fast a quench leaves more disorder than a real glass has, and the composition may really crystallise or unmix. VASP then calculated the cells in r²SCAN+rVV10 at one k-point, without spin. A cell counts as relaxed if no force is over 0.15 eV/Å. A learned potential proposes how the ions follow a strain or a field, and directions in which it slides are pinned. That can leave one cell's modulus a fifth too high. The moduli are Voigt's averages, an upper bound. Neighbours are counted within 1.32 times the cation's usual distance to its three nearest anions, and their means are over the cations. The mean bond length averages each kind of bond's median. The formation energy is from the elements' crystals and molecules, whose runs had their own cutoff and k-meshes, with no correction. The electrons' responses are plain r²SCAN's. The spectrum is of independent electrons on a finer mesh, with the empty bands raised by HSE06's shift. Tauc's line is fitted where α is 30,000 to 200,000 per cm, and no gap is given where it ends well below the cells' lowest transitions. The index is at 633 nm, from ε∞ in a finite field, with that spectrum's dispersion.", "check_against_measurements": {"summary": "Against measurements on dense films and bulk glasses of oxides and oxynitrides, this method's mean error, and its root-mean-square error in a change, were: density 1% low and 5% (45 cases); Young's modulus 18% low and 21% (29 cases); index 1% high and 3% (34 cases); dielectric constant κ 3% low and 37% (76 cases); Tauc gap 13% low and 23% (31 cases, and 1 with no value). Over amorphous materials of all sorts, they were 1% high and 2% for 50 bond lengths, and 1% high and 13% for 53 coordination numbers. No formation energy or thermal conductivity was compared.", "properties": {"density": {"bar": "met", "least_change_taken_as_resolved": "12%"}, "Young's modulus": {"bar": "missed, with an error in a change of 21% (23% among films), against a bar of 11% and 64% for predicting no change", "least_change_taken_as_resolved": "26%"}, "refractive index": {"bar": "missed, with an error in a change of 4.1% among films, against a bar of 3.5% and 19% for predicting no change", "least_change_taken_as_resolved": "7%"}, "dielectric constant κ": {"bar": "missed, with an error in a change of 37% (45% among films), against a bar of 15% and 90% for predicting no change", "least_change_taken_as_resolved": "57%"}, "Tauc gap": {"bar": "missed, with an error in a change of 23%, against a bar of 9% and 39% for predicting no change", "least_change_taken_as_resolved": "26%"}, "mean bond length": {"bar": "missed, with an error in a change of 2.7% among films, against a bar of 2% and 22% for predicting no change", "least_change_taken_as_resolved": "4%"}, "mean coordination number": {"bar": "missed, with an error in a change of 13% (15% among films), against a bar of 10% and 69% for predicting no change", "least_change_taken_as_resolved": "17%"}}}, "density_g_per_cm3": {"mean": 2.337, "standard_error": 0.012, "cells": 6}, "youngs_modulus_gpa": {"mean": 51.549, "standard_error": 2.562, "cells": 6}, "refractive_index": {"mean": 1.481, "standard_error": 0.002, "cells": 4}, "static_dielectric_constant": {"mean": 5.035, "standard_error": 0.054, "cells": 4}, "tauc_gap_ev": {"mean": 6.449, "standard_error": 0.057, "cells": 4}, "mean_coordination": {"mean": 4.289, "standard_error": 0.048, "cells": 6}, "mean_bond_length_angstrom": {"mean": 1.868, "standard_error": 0.01, "cells": 6}, "formation_energy_ev_per_atom": {"mean": -2.79, "standard_error": 0.006, "cells": 6}, "reuss_lower_bound_on_youngs_modulus_gpa": 45.031, "neighbours": {"Na": {"O": {"number": 5.016, "median_distance_angstrom": 2.425}}, "O": {"Na": {"number": 0.816, "median_distance_angstrom": 2.425}, "P": {"number": 0.224, "median_distance_angstrom": 1.545}, "Si": {"number": 1.568, "median_distance_angstrom": 1.624}}, "P": {"O": {"number": 4.0, "median_distance_angstrom": 1.545}}, "Si": {"O": {"number": 4.027, "median_distance_angstrom": 1.624}}}, "spectrum": {"note": "Near and below the gap it includes the defect states that so fast a quench leaves.", "photon_energy_ev": [5.4, 5.9, 6.4, 6.9, 7.4, 7.9, 8.4, 8.9, 9.4], "epsilon_2": [0.001, 0.009, 0.032, 0.087, 0.137, 0.195, 0.368, 0.475, 0.691]}, "notes_on_the_results": {"remarks": ["HSE06's highest filled and lowest empty levels at Γ, which may be a defect's, lie 5.38, 6.01, 5.94, 5.22 eV apart in the cells. It puts the six levels on each side of the gap 1.07 eV further apart, on average, than r²SCAN does.", "Tauc's line is fitted to the cells' mean r²SCAN spectrum of independent electrons, raised by that much, where α is 30,000 to 200,000 cm⁻¹. α first reaches 10,000 cm⁻¹ at 6.60 eV and 100,000 cm⁻¹ at 8.55 eV.", "The cells' own indices are 1.475, 1.482, 1.484, 1.481, and those cells' mean density is 2.343 g/cm³."]}, "run_times": ["melt and quench on the learned potential PET-MAD-S 1.6 (with VASP's single points, to correct its pressure), 6 runs (96 to 102 atoms): 7,383 to 9,836 s each on 4 vCPUs (AMD EPYC).", "r²SCAN+rVV10 relaxation in VASP, 6 runs (96 to 102 atoms): 578 to 1,859 s each on 16 vCPUs (AMD EPYC, Intel Xeon).", "r²SCAN response to a field in VASP, 4 runs (101 to 102 atoms): 888 to 1,616 s each on 16 vCPUs (AMD EPYC, Intel Xeon).", "r²SCAN+rVV10 force constants in VASP, 4 runs (101 to 102 atoms): 886 to 1,387 s each on 16 vCPUs (AMD EPYC, Intel Xeon).", "r²SCAN+rVV10 elastic constants in VASP, 6 runs (96 to 102 atoms): 1,372 to 2,211 s each on 16 vCPUs (AMD EPYC, Intel Xeon).", "HSE06 levels in VASP, 4 runs (101 to 102 atoms): 138 to 201 s each on 16 vCPUs (AMD EPYC, Intel Xeon).", "r²SCAN optical spectrum in VASP, 4 runs (101 to 102 atoms): 344 to 615 s each on 16 vCPUs (Intel Xeon).", "r²SCAN response to a field in VASP (again, by damped steps, as the Born charges had missed their sum rule), 2 runs (101 to 102 atoms): 1,232 to 1,292 s each on 16 vCPUs (Intel Xeon)."]}